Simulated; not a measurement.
{"formula": "Ba2BiCu4O8", "space_group": "Cmmm", "property": "electric field gradients and quadrupole couplings", "method": {"name": "r²SCAN+U (U = 3 eV on Cu)", "program": "dft", "known_error": "In our tests on 74 crystals, none a known magnet or with a U, 83 quadrupole couplings lay typically 10% from the measured ones, but small ones can be far off, and in four salts with nearly degenerate d orbitals Fe's Mössbauer splittings were mostly 1.6 to 3 times too large."}, "notes": ["The gradients are for atoms at rest. Vzz is the tensor's principal value of largest size. A coupling is the size of eQVzz/h, for the isotope's tabulated quadrupole moment Q (Stone, IAEA, INDC(NDS)-0833, 2021, and for Bi arXiv:2503.19488). A site's number counts its element's sites in the structure's order. The gradients are calculated with harder PAW data than usual, which can change the gradients at elements other than Bi by about a tenth.", "Spin–orbit coupling is left out, which can move the gradients at and beside Bi. In our tests it moved some heavy elements' by next to nothing, and Bi's in Bi₂Se₃ by over half.", "The gradients are those of the magnetic state, whose order, uneven filling of the orbitals or slight distortion can give a site a gradient or an asymmetry that the structure's symmetry forbids. Where it makes a site's atoms differ, the largest is given. An NQR line leaves out the hyperfine field of that order, which would split it.", "The remaining notes are on the crystal's structure and ground state.", "r²SCAN+U can choose the wrong magnetic order, or give one to a crystal that really has none."], "caution": "Some of these results are doubtful; see the notes after them.", "values": {"sites": {"Ba": {"Vzz_1e21_V_per_m2": 9.06, "asymmetry": 0.81, "isotope": "137Ba", "quadrupole_coupling_size_MHz": 51.7, "highest_NQR_line_MHz": 28.5}, "Bi": {"Vzz_1e21_V_per_m2": -4.82, "asymmetry": 0.36, "Vzz_axis": "along b", "isotope": "209Bi", "quadrupole_coupling_size_MHz": 49.2, "highest_NQR_line_MHz": 8.11}, "Cu1": {"Vzz_1e21_V_per_m2": 6.53, "asymmetry": 0.72, "isotope": "63Cu", "quadrupole_coupling_size_MHz": 34.7, "highest_NQR_line_MHz": 18.8}, "Cu2": {"Vzz_1e21_V_per_m2": -11.0, "asymmetry": 0.04, "isotope": "63Cu", "quadrupole_coupling_size_MHz": 58.4, "highest_NQR_line_MHz": 29.2}, "O1": {"Vzz_1e21_V_per_m2": 7.81, "asymmetry": 0.34, "isotope": "17O", "quadrupole_coupling_size_MHz": 4.84, "highest_NQR_line_MHz": 1.42}, "O2": {"Vzz_1e21_V_per_m2": 7.86, "asymmetry": 0.27, "isotope": "17O", "quadrupole_coupling_size_MHz": 4.87, "highest_NQR_line_MHz": 1.44}, "O3": {"Vzz_1e21_V_per_m2": 11.9, "asymmetry": 0.88, "isotope": "17O", "quadrupole_coupling_size_MHz": 7.36, "highest_NQR_line_MHz": 1.99}, "O4": {"Vzz_1e21_V_per_m2": 12.5, "asymmetry": 0.19, "isotope": "17O", "quadrupole_coupling_size_MHz": 7.71, "highest_NQR_line_MHz": 2.3}}}, "structure": {"cell": {"a": 3.891, "b": 27.367, "c": 3.909}, "sites": [["Ba", "4i", 0, 0.1362, 0], ["Bi", "2a", 0, 0, 0], ["Cu", "4j", 0, 0.2864, 0.5], ["Cu", "4j", 0, 0.4358, 0.5], ["O", "4i", 0, 0.4433, 0], ["O", "4j", 0, 0.056, 0.5], ["O", "4j", 0, 0.218, 0.5], ["O", "4j", 0, 0.3528, 0.5]], "relaxed_in": "r²SCAN+U (U = 3 eV on Cu)", "starting_structure": "a calculated one, made by putting other elements into a structure from the Materials Project or the Crystallography Open Database and relaxing it with the learned potential PET-OMat"}, "ground_state": {"method": "r²SCAN+U", "program": "dft", "energy_above_hull_meV_per_atom": 59, "magnetic_order": "antiferromagnetic"}, "notes_on_the_results": {"notes": ["By Löwdin's projections, Bi's p orbital along the axis of Vzz holds 0.54 electrons, and the two across it 0.56 each on average. These counts move charge from anions to cations, so they compare only between sites with like neighbours, and to about 0.03 electron. In our tests an imbalance of under 0.2 electron followed the gradient poorly.", "At Ba, Cu1, Cu2, O1, O2, O3 and O4, a coarser mesh of k-points may change the gradient by up to a quarter, or by 0.04 × 10²¹ V/m² where it is small.", "Where the asymmetry is near 1, Vzz's sign and axis say little.", "The remaining notes are on the crystal's structure and ground state.", "The electrons with a U may settle in several states, and this is the lowest that a search found in this cell.", "The crystal comes out as a metal with its U, which suits insulators: a U favours moments, and an order of charges or orbitals that would open a gap can be missed."]}, "run_times": {"this_property": ["r²SCAN+U single point with electric field gradients (30 atoms, 300 k-points, spin-polarised, 800 eV cutoff): 3.1 min on 32 vCPUs (AMD EPYC).", "r²SCAN+U single point with electric field gradients (30 atoms, 147 k-points, spin-polarised, 800 eV cutoff): 3.2 min on 16 vCPUs (AMD EPYC).", "r²SCAN+U single point (30 atoms, 400 k-points, spin-polarised): 7.7 min on 16 vCPUs (AMD EPYC).", "Together these used 4.6 vCPU-hours."]}}